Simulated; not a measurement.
{"formula": "Ti2MnCo3", "space_group": "P6_3/mmc", "property": "magnetocrystalline anisotropy and orbital moments", "method": {"name": "r²SCAN with spin–orbit coupling, in the projected form, by second variation, summed by tetrahedra, without the spins' canting", "program": "dft", "known_error": "On 20 ferromagnetic metals in our tests, given their measured structures and orders, it had the measured easy direction for 16 and the anisotropy constant within a factor of two for 10, but another order can reverse its sign. r²SCAN has no unique form for spins that can tilt. On 60 random magnets with small cells, in the DFT code but with smearing, older PAW data and coarser k-meshes, the spin–orbit part in its multicollinear form, which we trust less, differed from the projected form's by a median of 21%, and had the other sign for 6."}, "notes": ["The anisotropy field is 2K/M, the magnetic hardness is √(K/μ₀M²), and the bound on the energy product is for a coercivity as large as that field.", "The anisotropy is for 0 K, and includes the dipolar energy. We haven't tested the orbital moments against measurements.", "The remaining notes are on the crystal's structure and ground state.", "r²SCAN puts the magnetic metals Cr, Fe and Co too low in energy beside many of their compounds, so one that has been made can seem unstable, most of all where that element is among its competing phases.", "r²SCAN can give a metal moments that are too large, or that the real one lacks, and can choose the wrong order."], "structure": {"cell": {"a": 4.815, "c": 7.632}, "sites": [["Ti", "4f", "1/3", "2/3", 0.0554], ["Mn", "2a", 0, 0, 0], ["Co", "6h", 0.8286, 0.6572, 0.25]], "relaxed_in": "r²SCAN", "starting_structure": "a calculated one from the Alexandria database"}, "values": {"anisotropy_constant_MJ_per_m3": 1.41, "anisotropy_energy_meV_per_magnetic_atom": 0.17, "easy_axis": "c", "direction_is_clear_of_the_k_point_error": true, "anisotropy_field_T": 5.5, "magnetic_hardness_parameter": 2.08, "bound_on_the_energy_product_kJ_per_m3": 81, "spin_magnetisation_T": 0.64, "orbital_moments_μB": {"spins along c": {"Ti": -0.036, "Mn": 0.014, "Co": 0.087}, "spins along a": {"Ti": -0.033, "Mn": 0.017, "Co": 0.073}}}, "ground_state": {"method": "r²SCAN", "program": "dft", "energy_above_hull_meV_per_atom": 174, "magnetic_order": "ferrimagnetic"}, "notes_on_the_results": {"notes": ["Spin–orbit coupling is added to the collinear state by second variation. In r²SCAN the spin moments within atomic spheres are Ti −0.84, Mn 2.70, Co 1.38 μB. The magnetic atoms are taken to be those of Mn and Co.", "The easy axis is c. Spins at right angles to it, along a, cost 0.168 meV per magnetic atom more, so K = 1.41 MJ/m³, to within about 0.11 from the k-points and how they are summed.", "In meV per magnetic atom, the energy along a less that along c is made of +0.121 from spin–orbit coupling in second variation with smearing, +0.027 from removing the smearing and +0.020 from the dipolar fields between the atoms (without a sample's shape). Half the change in each element's spin–orbit energy is Ti +0.003, Mn −0.041, Co +0.158. That splits what two elements cause together equally between them, and would add up to the first part if second order were exact.", "Orbital moments are means over a site's atoms, projected on orthogonalised (Löwdin) atomic orbitals, in second variation, and positive where parallel to the atom's spin.", "The dipolar part is summed over the spin density of the run without spin–orbit coupling. It leaves out each atom's field on itself, taking an atom to be all the points that lie nearest to it. With touching spheres as the atoms, it would be +0.019 meV per magnetic atom, in place of +0.020.", "In its projected form, r²SCAN sees the spin density only along the direction that is being tested, so a tilt of the spins away from that direction has no exchange field. Symmetry lets the spins cant when they lie along some of these directions. The projected form leaves out the energy of that canting, which can exceed the whole anisotropy, and reverse its sign.", "The finest k-mesh has 8,640 points. The directions' energies are summed on it by tetrahedra, which have no smearing but converge more slowly with the k-mesh. The density, the spin and orbital moments and the elements' shares have a Gaussian smearing of 0.1 eV. The PAW data and the cutoff, of 561 eV, are the defaults of the DFT code.", "The remaining notes are on the crystal's structure and ground state.", "The crystal lies 174 meV per atom above another structure of this formula, one built by analogy with a form of Ti₂Co₃Ga, in space group P-3m1."]}, "run_times": {"this_property": ["r²SCAN single point (12 atoms, 320 k-points, spin-polarised): 20 s on 4 vCPUs (Intel Xeon).", "NumPy and SciPy, dipolar sum over the spin density: 5 s on 4 vCPUs (Intel Xeon).", "r²SCAN single point with force-theorem magnetic anisotropy, continued from the converged state, 2 runs (12 atoms, 320 k-points, spin-polarised): 3.9 min (2,560-point k-mesh for the non-self-consistent bands) and 8.3 min (8,640-point k-mesh for the non-self-consistent bands) on 4 vCPUs (Intel Xeon).", "Together these used 50 vCPU-minutes."]}}